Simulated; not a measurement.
{"formula": "Cu2SnS3", "space_group": "Cc", "property": "the electronic and static permittivities, Born charges and optical vibrations at Γ", "method": {"name": "the dielectric response, starting from the crystal as relaxed in r²SCANh", "program": "our DFT code", "as_run": ["Our DFT code calculated the response to a field and the vibrations at Γ by perturbation theory in r²SCANh, for the relaxed crystal. The force constants come from a coarser k-mesh than usual, on which soft polar vibrations come out too soft."], "in_general": "Perturbation theory gives the electronic permittivity and, except in most magnets, the Born charges. Where it can't take the ground state's functional, another stands in. Harmonic vibrations give the ions' part. Against measurements, r²SCAN's electronic permittivity was typically 5% off (HSE06's 2%), at worst 31% high or 66% low, and the top frequency 3%. Across 120 crystals, r²SCAN's static permittivity was typically 4% off below 20, and 21% above. Our DFT code gives the electrons' response and force constants. A repeat uses VASP. Our own scripts take slopes where runs give only forces or Berry phases, impose symmetry and sum rules, find the modes, and apply Gonze and Lee's formulas."}, "caution": "Some of these results are doubtful; see the notes after them.", "structure": {"cell": {"a": 6.639, "b": 11.503, "c": 6.658, "beta": 109.56}, "sites": [["Cu", "4a", 0, 0.0822, 0], ["Cu", "4a", 0.0105, 0.2483, 0.4993], ["Sn", "4a", 0.0227, 0.4074, 0.0172], ["S", "4a", 0.3745, 0.0881, 0.1205], ["S", "4a", 0.3776, 0.2586, 0.6341], ["S", "4a", 0.4039, 0.4153, 0.1339]], "relaxed_in": "r²SCANh", "starting_structure": "a measured one from the Crystallography Open Database"}, "values": {"electronic_permittivity": null, "static_permittivity": null, "refractive_index": null, "birefringence": null, "lowest_optical_vibration_at_Γ_in_cm⁻¹": null, "highest_vibration_at_Γ_without_the_longitudinal_shift_in_cm⁻¹": null, "highest_vibration_at_Γ_with_the_longitudinal_shift_in_cm⁻¹": null}, "notes_on_the_results": {"notes": ["Our DFT code calculated the response to a field and the vibrations at Γ by perturbation theory in r²SCANh, for the relaxed crystal. The force constants come from a coarser k-mesh than usual, on which soft polar vibrations come out too soft.", "This tool's values are printed only as calculated, and are too unsure to count as results. The response to a field didn't converge with the k-points of our usual mesh, and no finer one was run.", "Electronic permittivity ε∞, with the ions held: 8.94 along b, and from 8.54 to 8.63 in the plane of a and c, with a mean of 8.70. Well below the gap and above the vibrations, the mean gives a refractive index of 2.950, and the birefringence is 0.067.", "Born charges in e, as means over directions: Cu1 +0.90, Cu2 +0.90, Sn +3.19 (principal values +2.87, +3.23 and +3.45), S1 −1.95 (principal values −3.53, −1.39 and −0.92), S2 −1.45 (principal values −1.86, −1.37 and −1.12), S3 −1.58 (principal values −2.11, −1.38 and −1.26).", "Static permittivity, with the ions free and the cell held: 11.4 along b, and from 10.6 to 11.9 in the plane of a and c, with a mean of 11.3. Of the 2.58 that the ions add to the mean, 0.54 comes from the vibration at 234 cm⁻¹ (kinetic energy 74% S and 23% Cu), 0.32 from that at 223 cm⁻¹ (82% S and 11% Cu) and 0.32 from that at 246 cm⁻¹ (78% S and 15% Cu). The lowest vibration that adds 0.1 or more is at 222 cm⁻¹ (84% S and 12% Cu), and adds 0.19. The polar vibrations' mean frequency, weighted by what each adds and taken over inverse squares, is 208 cm⁻¹. That leaves out those under 77 cm⁻¹, which together add only 0.06.", "Optical vibrations at Γ, without the longitudinal shift, run from 57 to 370 cm⁻¹, and number 33. The lowest one's kinetic energy is 57% Cu, 25% Sn and 19% S, and the highest one's 80% S and 20% Sn. With the field that a long polar wave brings, the highest frequency in any direction is 380 cm⁻¹."], "on_the_method": {"caveats": ["This tool's values are printed only as calculated, and are too unsure to count as results."]}}, "run_times": {"this_calculation": ["Our DFT code, r²SCANh DFPT Γ-point phonons with their ground state (12 atoms, 3×3×3 k-mesh): 33 min on 16 vCPUs (Intel Xeon).", "Our DFT code, r²SCANh single point (12 atoms, 36 k-points): 45 s on 16 vCPUs (AMD EPYC).", "Our DFT code, r²SCANh DFPT permittivity and Born charges with their ground state (12 atoms, 36 k-points): 8.2 min on 32 vCPUs (AMD EPYC).", "Together these used 13 vCPU-hours."]}}